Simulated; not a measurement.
{"formula": "TaTe5", "space_group": "Cmcm", "property": "surface energy and work function", "of": {"face": "(0 1 0)", "termination": "2 Te, with Te at 0.98 Å beneath it as cut"}, "method": {"name": "r²SCAN+rVV10 on a slab", "program": "dft", "known_error": "In our r²SCAN tests, work functions were 0.2 eV too low on average and up to 0.7 (37 faces of 16 crystals), and five elements' mean surface energies within 21% of measurement; compounds' are untested."}, "notes": ["The surface stress is rough: in our test on one face of a metal, it went from 0.8 to 1.9 N/m with the mesh and the thickness.", "Layers, chains or molecules can stay where the learned potential left them, with forces under the limit, so the outer atoms' moves are unsure.", "The cut breaks no bond between nearest neighbours.", "The slab is bare and stoichiometric. A learned potential (PET-OMat) chose its cut and starting positions, from which r²SCAN+rVV10 relaxed it. A reconstruction may have been missed, and no other thickness was tried.", "The values leave out spin–orbit coupling."], "values": {"surface_energy_J_per_m2": 0.15, "cleavage_energy_meV_per_A2": 19.0, "work_function_eV": 4.19, "tensile_surface_stress_averaged_over_directions_N_per_m": -0.1, "outer_atoms_move_out_from_slab_middle_A": {"Te": 0.02}}, "structure": {"cell": {"a": 3.796, "b": 14.282, "c": 13.955}, "sites": [["Ta", "4c", 0, 0.1987, 0.25], ["Te", "4c", 0, 0.8477, 0.25], ["Te", "8f", 0, 0.2984, 0.0669], ["Te", "8f", 0, 0.4165, 0.6501]], "relaxed_in": "r²SCAN+rVV10", "starting_structure": "a calculated one from the Alexandria database", "slab": {"atoms": 24, "thickness_A": 14.3, "surface_cell": {"a": 3.8, "b": 13.96, "gamma": 90.0}}}, "ground_state": {"method": "r²SCAN+rVV10", "program": "dft", "energy_above_hull_meV_per_atom": 67, "magnetic_order": "none"}, "run_times": {"this_property": ["The learned potential PET-OMat, first guess at the structure, which DFT may not use (12 atoms): 10 s on 4 vCPUs (AMD EPYC).", "The learned potential PET-OMat, screening and relaxations of candidate slabs, 3 runs (at most 112 atoms): from 43 s (1 face) to 4.0 min (14 faces) on 16 vCPUs, summing to 5.8 min.", "r²SCAN+rVV10 relaxation in a fixed cell (24 atoms, 30 k-points, cell with vacuum, 5 steps): 84 s on 4 vCPUs (Intel Xeon 6975P-C).", "r²SCAN+rVV10 relaxation in a fixed cell, 2 runs (cell with vacuum, 12 steps): 57 s (12 atoms, 50 k-points) and 3.3 min (24 atoms, 30 k-points) on 16 vCPUs (Intel Xeon).", "r²SCAN+rVV10 single point, 3 runs: from 1.9 min (24 atoms, 60 k-points, cell with vacuum) to 5.8 min (12 atoms, 660 k-points) on 4 vCPUs (Intel Xeon), summing to 12 min.", "r²SCAN+rVV10 single point, 3 runs: from 34 s (12 atoms, 120 k-points, cell with vacuum) to 2.5 min (24 atoms, 60 k-points, cell with vacuum) on 16 vCPUs (Intel Xeon), summing to 3.7 min.", "Together these used 4.6 vCPU-hours.", "These runs were for 3 cuts of its faces together."]}}